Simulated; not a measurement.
{"formula": "Ca4PdAl3", "space_group": "Pmm2", "property": "electric field gradients and quadrupole couplings", "method": {"name": "r²SCAN", "program": "our DFT code", "known_error": "In our tests on 74 crystals, 83 quadrupole couplings of various elements lay typically 10% from the measured ones, and within 25% four times in five, though small ones can be far off."}, "notes": ["The gradients are for atoms at rest. Vzz is the tensor's principal value of largest size. A coupling is the size of eQVzz/h, for the isotope's tabulated quadrupole moment Q (Stone, IAEA, INDC(NDS)-0833, 2021). A site's number counts its element's sites in the structure's order.", "The gradient at Pd is what is left of large parts that cancel. In our repeats of gradients over 0.3 × 10²¹ V/m² that passed our other checks, our DFT code's and VASP's sizes differed by over a quarter at 3 of 36 sites of Pd and 12 of 55 of Pt."], "caution": "Some of these results are doubtful; see the notes after them.", "values": {"sites": {"Ca1": {"Vzz_1e21_V_per_m2": -0.5, "asymmetry": 0.45, "isotope": "43Ca", "quadrupole_coupling_size_MHz": 0.489, "highest_NQR_line_MHz": 0.103}, "Ca2": {"Vzz_1e21_V_per_m2": 0.44, "asymmetry": 0.73, "isotope": "43Ca", "quadrupole_coupling_size_MHz": 0.438, "highest_NQR_line_MHz": 0.089}, "Ca3": {"Vzz_1e21_V_per_m2": 0.76, "asymmetry": 0.01, "isotope": "43Ca", "quadrupole_coupling_size_MHz": 0.752, "highest_NQR_line_MHz": 0.161}, "Ca4": {"Vzz_1e21_V_per_m2": 1.71, "asymmetry": 0.09, "isotope": "43Ca", "quadrupole_coupling_size_MHz": 1.69, "highest_NQR_line_MHz": 0.362}, "Pd": {"Vzz_1e21_V_per_m2": -6.82, "asymmetry": 0.7, "isotope": "105Pd", "quadrupole_coupling_size_MHz": 109, "highest_NQR_line_MHz": 30.3}, "Al1": {"Vzz_1e21_V_per_m2": 2.3, "asymmetry": 0.32, "Vzz_axis": "along a", "isotope": "27Al", "quadrupole_coupling_size_MHz": 8.15, "highest_NQR_line_MHz": 2.4}, "Al2": {"Vzz_1e21_V_per_m2": 2.54, "asymmetry": 0.21, "Vzz_axis": "along a", "isotope": "27Al", "quadrupole_coupling_size_MHz": 8.99, "highest_NQR_line_MHz": 2.67}, "Al3": {"Vzz_1e21_V_per_m2": 2.58, "asymmetry": 0.14, "Vzz_axis": "along a", "isotope": "27Al", "quadrupole_coupling_size_MHz": 9.15, "highest_NQR_line_MHz": 2.73}}}, "structure": {"cell": {"a": 4.244, "b": 4.437, "c": 11.487}, "sites": [["Ca", "1a", 0, 0, 0], ["Ca", "1b", 0, 0.5, 0.3039], ["Ca", "1c", 0.5, 0, 0.5174], ["Ca", "1d", 0.5, 0.5, 0.7984], ["Pd", "1a", 0, 0, 0.7058], ["Al", "1b", 0, 0.5, 0.6012], ["Al", "1c", 0.5, 0, 0.2192], ["Al", "1d", 0.5, 0.5, 0.0876]], "relaxed_in": "r²SCAN", "starting_structure": "a calculated one from the Alexandria database"}, "ground_state": {"method": "r²SCAN", "program": "our DFT code", "energy_above_hull_meV_per_atom": 72, "magnetic_order": "none"}, "notes_on_the_results": {"notes": ["By Löwdin's projections, Al1's p orbital along the axis of Vzz holds 0.80 electrons, and the two across it 0.90 each on average; Al2's p orbital along the axis of Vzz holds 0.79 electrons, and the two across it 0.89 each on average; Al3's p orbital along the axis of Vzz holds 0.80 electrons, and the two across it 0.90 each on average. These counts move charge from anions to cations, so they compare only between sites with like neighbours, and to about 0.03 electron. In our tests an imbalance of under 0.2 electron followed the gradient poorly.", "At Ca1, Ca2, Ca3, Ca4 and Pd, a coarser mesh of k-points may change the gradient by up to a quarter, or by 0.04 × 10²¹ V/m² where it is small."]}, "run_times": {"this_property": ["Our DFT code, r²SCAN single point with electric field gradients, 2 runs (8 atoms): 19 s (1,820 k-points) and 19 s (880 k-points) on 16 vCPUs (Intel Xeon).", "Our DFT code, r²SCAN single point (8 atoms, 384 k-points): 41 s on 4 vCPUs (Intel Xeon).", "Together these used 13 vCPU-minutes."]}}